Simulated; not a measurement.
{"formula": "SnV4O12", "space_group": "C2", "property": "large polarons", "method": {"name": "r²SCAN, by Fröhlich's model and Feynman's solution of it, from the band masses, the Born charges and the vibrations at Γ", "program": "dft", "known_error": "In our tests on six simple semiconductors and halides, the electrons' coupling lay within 20% of the value that follows from measurements in five (listed by Devreese, arXiv:cond-mat/0004497) and was half of it in CuCl (whose measured phonon we took from memory), and holes, edges of d or f bands and compounds of Pb, Bi or Po weren't tested."}, "notes": ["Spin–orbit coupling is left out. Where an edge is made of the levels of Sn, other than s levels, it can change that carrier's mass severalfold, and the other values change with the mass.", "Masses are in electron masses, at the polar phonons' energy from each band edge, and α is the Fröhlich coupling. The model leaves out short-range forces, which can trap a carrier whatever its α.", "Here k is in the reciprocal vectors of the cell that is given.", "The remaining notes are on the crystal's structure and ground state.", "In our tests on thirteen oxides of pentavalent V, the gap in r²SCAN was from 13% narrower than the measured one to 30% wider, and more often wider."], "values": {"electron_frohlich_coupling": 5.93, "electron_polaron_binding_meV": null, "electron_polaron_mass_m_e": null, "hole_frohlich_coupling": 5.18, "hole_polaron_binding_meV": null, "hole_polaron_mass_m_e": null, "mean_longitudinal_polar_phonon_meV": 72}, "structure": {"cell": {"a": 10.219, "b": 8.897, "c": 5.867, "beta": 110}, "sites": [["Sn", "2a", 0, -0.0071, 0], ["V", "4c", 0.1966, 0.3287, 0.9781], ["V", "4c", 0.209, 0.5084, 0.4951], ["O", "4c", 0.1163, -0.0001, 0.3557], ["O", "4c", 0.1297, 0.8295, 0.9466], ["O", "4c", 0.1349, 0.4262, 0.7041], ["O", "4c", 0.1332, 0.1519, 0.9425], ["O", "4c", 0.1496, 0.4215, 0.198], ["O", "4c", 0.1667, 0.6805, 0.4633]], "relaxed_in": "r²SCAN", "starting_structure": "a calculated one from the Materials Project"}, "ground_state": {"method": "r²SCAN", "program": "dft", "energy_above_hull_meV_per_atom": 37, "magnetic_order": "none"}, "notes_on_the_results": {"notes": ["ε∞ is 3.78 and ε₀ is 8.29, and 1/ε∞ − 1/ε₀, as a mean over directions, is 0.143. The longitudinal polar modes that screen most lie between 21 and 130 meV. One mean stands for them only roughly.", "Electrons, at a point near k = (0.81, 0.04, −0.15): the conductivity mass is 7.5, and α uses ⟨√m⟩² = 7.9. Summed over the polar modes, α is 5.93, and with a mean phonon of 72 meV the length √(ħ/2mω) is 2.6 Å. The polaron is bound by 475 meV, and its mass is 61. With the band's anisotropy, the coupling adds to the polaron's mass, to first order, as α = 6.91 would in a round band. By direction and band, the masses run from about 2.4 to 14 or more, so one mass stands for them only roughly. The polaron's binding and mass count as no value, since so strongly coupled a carrier may well trap itself and hop, which a large polaron's model doesn't describe. Many carriers would lie further from the edge than the band was followed, so the conductivity mass and the polaron's mass are rough. Another valley at the zone-boundary point k = (0, 0, 0.5), 0.08 eV further from the gap, is left out.", "Holes, at Γ: the conductivity mass is 8.2, and α uses ⟨√m⟩² = 6.3. Summed over the polar modes, α is 5.18, and with a mean phonon of 74 meV the length √(ħ/2mω) is 2.9 Å. The polaron is bound by 414 meV, and its mass is 42. With the band's anisotropy, the coupling adds to the polaron's mass, to first order, as α = 5.98 would in a round band. By direction and band, the masses run from about 3.0 to 13 or more, so one mass stands for them only roughly. The polaron's binding and mass count as no value, and α is rough, since the length is too short for a model that treats the crystal as a continuum. Many carriers would lie further from the edge than the band was followed, so the conductivity mass and the polaron's mass are rough.", "Each band within 0.12 eV of an edge is calculated out to 0.4 Å⁻¹ from it, and interpolated smoothly between the calculated directions. The conductivity mass is from the carriers' mean squared speed in those bands, by Boltzmann's weights. Their kT is set to two fifths of the phonons' energy, so that a parabolic band's current would be carried at that energy.", "For the coupling and the range of masses, a band is taken as a parabola in each direction, which understates α and the polaron's mass where it flattens further out. Where it doesn't reach the phonons' energy, the parabola is fitted where it comes nearest to that, and is rough. In the coupling, a split-off band counts by its Boltzmann factor at 300 K, or is left out if it's over 0.04 eV away and flat in some direction. A polaron's mass is the conductivity mass times the factor that Feynman's whole solution gives for the ellipsoid that best fits its band."]}, "run_times": {"this_property": ["r²SCAN DFPT Γ-point phonons, permittivity and Born charges with their ground state (17 atoms, 36 k-points, further k-points of its own for the field's response): 48 s on 16 vCPUs (AMD EPYC).", "r²SCAN single point with band energies, 2 runs (17 atoms, 36 k-points): 20 s (bands at 105 k-points) and 28 s (bands at 393 k-points) on 16 vCPUs (AMD EPYC).", "r²SCAN single point with band energies, 13 runs (17 atoms, 36 k-points): from 13 s (bands at 1 k-point) to 41 s (bands at 17 k-points) on 4 vCPUs, summing to 5.1 min.", "Together these used 46 vCPU-minutes."]}}